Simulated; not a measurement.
{"formula": "BaGe2", "space_group": "Pnma", "property": "point defect", "of": {"defect": "Ga on Ge's site", "site": ["Ge", "4c", 0.422, 0.25, 0.5908]}, "method": {"name": "HSE06 supercell at one k-point, with the atoms held where r²SCAN left them after a search in PBEsol, and corrected for its size", "program": "VASP 6.6.1, with our DFT code for the band gap and the permittivities, and pydefect 0.10.1 for the correction", "known_error": "Only two deep acceptors' levels were checked, which were 0.06 and 0.13 eV deeper than measured."}, "notes": ["Only the nearest neighbours are listed, so longer bonds may be left out."], "caution": "Some of these results are doubtful; see the notes after them.", "values": {"host_band_gap_eV": 0.99, "stable_charges": [0, -1], "transition_levels": [{"charges": "0/-1", "above_valence_band_eV": null, "below_conduction_band_eV": null}]}, "structure": {"cell": {"a": 9.181, "b": 6.844, "c": 11.704}, "sites": [["Ba", "4c", 0.0137, 0.25, 0.1918], ["Ba", "4c", 0.3457, 0.25, 0.9057], ["Ge", "4c", 0.1955, 0.25, 0.4608], ["Ge", "4c", 0.422, 0.25, 0.5908], ["Ge", "8d", 0.1933, 0.0647, 0.6482]], "relaxed_in": "r²SCAN", "starting_structure": "a calculated one from the Materials Project"}, "ground_state": {"method": "r²SCAN", "program": "our DFT code", "energy_above_hull_meV_per_atom": 0, "magnetic_order": "none"}, "notes_on_the_results": {"notes": ["Charges from +1 to −1 were calculated, in a supercell of 48 atoms whose images lie 11.5 Å apart. There, at one mean-value k-point, away from Γ, VASP relaxed eleven defect structures with PBEsol, and then, with r²SCAN, the best at each charge that the defect held. A relaxation stops, often at its first step in the second functional, once it is predicted to gain under 4 meV more in the first or 8 meV in the second, and that gain is counted. One that runs out of steps may have up to 50 meV left. The size correction (after Kumagai and Oba) uses a static permittivity of 18.2 to 19.6 by axis. Of three sites it is on the one that is lowest at a charge of −1, by 0.02 and 0.10 eV in PBEsol. Its other charges were started only there, and on another site its levels may differ.", "VASP then ran HSE06 on three of the defect's structures and on the perfect cell, with the atoms held. Those are the states that were stable in r²SCAN or might become so, and the hybrid hasn't tested any other charge. The valence-band top is the perfect cell's highest level, moved by r²SCAN's step from its k-point to the true top, and the gap of 1.0 eV is HSE06's by our DFT code.", "A carrier is widely spread in the hybrid. In so small a cell its exchange with itself and the size correction then make its level too deep, so that isn't settled. In our tests such acceptors came out 0.15 to 0.35 eV deeper than measured.", "A charge of +1 isn't counted, since its last carriers are probably the band's own, which only so small a cell holds near the defect.", "As the Fermi level rises through the gap, the defect's charge seems to go from +1 to 0, then −1. (+1/0) isn't settled, and came out 0.11 eV above the valence-band top and 0.88 eV below the conduction-band bottom. (0/−1) isn't settled, and came out 0.38 eV above the valence-band top and 0.61 eV below the conduction-band bottom.", "Counting from the valence-band top, the study from r²SCAN's energies, in the same gap, has (0/−1) at 0.26 eV.", "At a charge of −1, it has 3 Ge at 2.62 to 2.69 Å, where Ge had 3 Ge at 2.54 to 2.58 Å. At a charge of 0, with one unpaired electron and 31% of the atoms' spin on one Ge, it has 3 Ge at 2.62 to 2.78 Å, where Ge had 3 Ge at 2.54 to 2.58 Å. At a charge of +1, it has 3 Ge at 2.61 to 2.93 Å, where Ge had 3 Ge at 2.54 to 2.58 Å, and lies 0.3 Å off the site.", "At a charge of +1 and 0 a carrier has a wide orbital, which in so small a cell gains up to 0.09 eV too much by exchange with itself, so it may be bound that much less.", "The remaining notes are on the crystal's structure and ground state.", "At its size, the gap in r²SCAN is typically 20 to 40% too narrow, by our tests, and can be under half the real one."]}, "run_times": {"this_property": ["Our DFT code, r²SCAN single point (24 atoms, 18 k-points): 90 s on 4 vCPUs (AMD EPYC 7R43).", "Our DFT code, HSE06 single point with band energies (24 atoms, 18 k-points, bands at 3 k-points): 4.5 min on 32 vCPUs (AMD EPYC).", "Our DFT code, r²SCAN single point with band energies (24 atoms, 32 k-points, bands at 4 k-points): 45 s on 4 vCPUs (Intel Xeon 6975P-C).", "Our DFT code, r²SCAN DFPT Γ-point phonons, permittivity and Born charges with their ground state (24 atoms, 36 k-points, further k-points of its own for the field's response): 10 min on 16 vCPUs (AMD EPYC).", "pydefect, finite-size charge corrections, 14 runs: 2 to 3 s each on 4 vCPUs (AMD EPYC), summing to 30 s.", "Its runs, timed or not, include those on the perfect crystal, and the semilocal search for the defect's structures."]}}